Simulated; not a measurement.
{"formula": "NiSn(BO3)2", "space_group": "R-3", "property": "magnetic ground state among collinear orders", "method": {"name": "r²SCAN+U (U = 2.4 eV on Ni)", "program": "dft", "known_error": "On oxides and halides with a U in our tests, it told rightly whether a magnet has a net moment or is an antiferromagnet in 158 of 184, missed measured ordered moments by 0.3 μB on average, and gave an order to 10 of 11 that really have none. Its competing phases and elements may have used one too. Put on one zero, their energies agreed within 0.13 meV per atom in nine of ten, but about one magnetic run in fifty ended in another state."}, "notes": ["The moments are spins alone, and a site's is that within a sphere whose radius is about 0.4 of its atom's shortest bond.", "The values with spin–orbit coupling rest on a further run, with no atom moved and the spins started along c. All the others leave it out.", "In our tests on oxides of divalent Mn or Ni, the gap in r²SCAN with a U was mostly too narrow, by up to 1.8 eV."], "caution": "Some of these results are doubtful; see the notes after them.", "values": {"magnetic_order": "ferromagnetic", "kind_of_order_is_decided_in_this_method": false, "net_moment_μB_per_formula_unit": 2.0, "magnetisation_T": 0.25, "site_moments_μB": {"Ni": 1.74}, "with_spin_orbit": {"sizes_of_spin_moments_μB": {"Ni": 1.74}, "net_spin_moment_μB_per_formula_unit": 2.0}, "without_it_on_the_same_k_points": {"sizes_of_spin_moments_μB": {"Ni": 1.74}, "net_spin_moment_μB_per_formula_unit": 2.0}, "list_of_orders": [{"order": "spins opposed in none of the Ni–Ni pairs at 4.71 Å and all at 5.64 Å", "energy_meV_per_magnetic_atom": -0.2}, {"order": "parallel spins", "energy_meV_per_magnetic_atom": 0}, {"order": "spins opposed in 2/3 of the Ni–Ni pairs at 4.71 Å and 2/3 at 5.64 Å", "energy_meV_per_magnetic_atom": 0.4}, {"order": "spins opposed in 2/3 of the Ni–Ni pairs at 4.71 Å and 1/3 at 5.64 Å", "energy_meV_per_magnetic_atom": 0.4}]}, "structure": {"cell": {"a": 4.707, "c": 14.809}, "sites": [["Ni", "3a", 0, 0, 0], ["Sn", "3b", 0, 0, 0.5], ["B", "6c", 0, 0, 0.2495], ["O", "18f", -0.0016, 0.2915, 0.7509]], "relaxed_in": "r²SCAN+U (U = 2.4 eV on Ni)", "starting_structure": "a calculated one from the Open Quantum Materials Database"}, "ground_state": {"method": "r²SCAN+U", "program": "dft", "energy_above_hull_meV_per_atom": 0}, "notes_on_the_results": {"notes": ["By their coarse meshes of k-points, the list's energies can be several meV off.", "The lowest orders that were compared lie within 1 meV per magnetic atom of each other, so in this method the crystal would order only below about 10 K, if at all, unless other pairs of spins couple more strongly.", "The magnetic order is undecided, since the lowest states are too close to rank with confidence. One of them has opposed spins and no net moment, and the values are for another.", "No state is clearly lower than this one, of those found from five collinear starts. The list's distances and energies, per Ni, are from rougher runs with fewer k-points, on the structure relaxed from parallel spins. With the full k-points, and relaxed only where that promised a gain, the best other state lies 0.2 meV per Ni lower. That is so slight that parallel spins are shown by convention. The gap depends on the order: in r²SCAN+U and on the same k-points, another state, with opposed spins and no net moment, has a gap that is 0.15 eV wider. The list leaves out the state without moments, which lies at +2845."]}}